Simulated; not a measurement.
{"formula": "Ca2Mg6In3", "space_group": "P-62m", "property": "optical response and colour of a metal", "method": {"name": "r²SCAN", "program": "dft", "known_error": "In our tests on 21 metals, its reflectance near 633 nm missed the measured one by 4 percentage points in the median, but by 19 to 28 in copper, TiN and AuAl₂, and in an earlier test by 38 in VN."}, "notes": ["The spectrum is that of independent particles, without local fields or spin–orbit coupling. The free electrons' damping isn't calculated, but taken as 0.1 eV. The transitions between bands are smeared by 0.1 eV, and their lifetimes, which would smooth peaks and dips, are left out.", "A reflectance is a flat surface's at normal incidence, and the colour is that of its mirror reflection in daylight. They and ε are means over polarisations. The film is free-standing and has that mean ε, and the sunlight is AM1.5G. The sphere is far smaller than the wavelength, and a value for a range is a mean over photon energy. The dip is the lowest clear local minimum from 390 to 750 nm, and its place is only rough.", "The lowest plasmon is taken as the first energy at which ε₁ rises through zero with an ε₂ under 2, or under 5 if that zero is sharp. The strongest peak of energy loss can lie far higher. Over 8 eV ε₁ often grazes zero, so the plasmon can be many eV wide, and another zero could have counted. Its energy hasn't been tested against measurement."], "values": {"unscreened_plasma_energy_of_free_electrons_eV": 3.93, "least_unscreened_plasma_energy_over_polarisations_eV": 3.29, "polarisation_of_plasmon_and_onset": "along c", "lowest_plasmon_eV": 10.88, "interband_onset_eV": null, "reflectance_percent": {"450 nm": 62, "550 nm": 63, "633 nm": 65, "650 nm": 67}, "permittivity_at_633_nm": {"ε1": -9.9, "ε2": 15}, "dip_in_reflectance": {"wavelength_nm": 440, "reflectance_percent": 62}, "interband_ε2": {"0.5 eV": 98, "0.75 eV": 67, "1 eV": 40, "1.25 eV": 31, "1.5 eV": 25, "2 eV": 15, "3 eV": 9.7, "5 eV": 2.5}, "plasmonic_quality_−ε1/ε2_at_633_nm": 0.65, "colour_CIELAB": {"L*": 84, "a*": 0, "b*": 0, "C*": 0}, "sunlight_absorbed_by_an_opaque_piece_percent": 30, "daylight_through_a_10_nm_film_percent": 26, "width_of_hyperbolic_range_eV": 0.0, "absorption_of_a_small_sphere_in_water_um2_per_um3": {"400 to 700 nm": 17, "700 to 1350 nm": 4.5}, "mean_interband_ε2_from_800_to_2500_nm": 49}, "structure": {"cell": {"a": 8.517, "c": 4.717}, "sites": [["Ca", "2c", "1/3", "2/3", 0], ["Mg", "3f", 0.2061, 0, 0], ["Mg", "3g", 0.7329, 0, 0.5], ["In", "3g", 0.3983, 0, 0.5]], "relaxed_in": "r²SCAN", "starting_structure": "a calculated one from the Alexandria database"}, "ground_state": {"method": "r²SCAN", "program": "dft", "energy_above_hull_meV_per_atom": 92, "magnetic_order": "none"}, "notes_on_the_results": {"notes": ["The free electrons' plasma energy is 3.93 eV (3.3 across c and 5.0 along c). The plasmon is given for light polarised along c, where the crystal conducts best. With the transitions between bands, the lowest plasmon lies at 10.88 eV, where that polarisation's ε₁ rises through zero and ε₂, with the free electrons' part, is 0.11.", "For light polarised along c, the ε₂ of the transitions between bands is already over 1 at 0.3 eV, the lowest energy that is looked at, so no onset is given. A clear window, in which it stays under 1 just above the plasmon, is looked for only where the plasmon lies under 5 eV.", "The absorption of a small sphere of it in water has no strong, clear peak between 0.5 and 5 eV, but rises to 210 μm² per μm³ by 5 eV. The sphere's plasmon needs ε₁ near −3.5 and a small ε₂.", "From 0.36 eV to 0.59 eV, ε₁ is negative for one polarisation and positive for another. But to count as hyperbolic it has to be larger in size than ε₂ in both, and no such range is 0.05 eV wide. Within that stretch it comes nearest at 0.46 eV, where ε is 12 + 114i across c and −128 + 118i along c."]}, "run_times": {"this_property": ["r²SCAN single point with independent-particle optics (11 atoms, 225 k-points, 153 bands, k·p interpolation between the k-points): 1.9 min on 4 vCPUs (AMD EPYC)."]}}